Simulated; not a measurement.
{"material": "amorphous LuTbO₃ on GaN", "family": "amorphous insulators on GaN and silicon carbide", "design": {"channel": "GaN", "host": "Tb", "guest": "Lu", "share": 0.5, "nitrogen": 0}, "what": "one periodic stack of amorphous LuTbO₃ and GaN(0001), with two interfaces", "formula": "Ga120Lu21Tb21H18N120O72", "method": "Quenched from the melt with the learned potential PET-MAD, and partly relaxed in r²SCAN (our DFT code) with the channel's inner planes held. The barriers use this stack's line-up, HSE06 edges for the channel, and dielectric-dependent PBE0 edges for the vibrating glass. The channel is two mirrored halves, whose backs are capped with hydrogen and face each other across a gap.", "check_against_measurements": {"summary": "Barriers for holes were compared with 18 photoemission values from three groups, mostly of simple oxides on GaN. A change of insulator within one group's values was 0.63 eV off, against 1.03 eV for predicting no change, but among the metal oxides alone it was hardly better than predicting no change. Barriers for electrons failed the same check (1.6 eV off, no better than no change), and oxynitrides, the interface's own dipole and the other properties are unchecked.", "properties": {"barrier for holes": {"bar": "missed, with an error in a change of 0.63 eV, where 0.5 was allowed and predicting no change gives 1.03", "least_change_taken_as_resolved": "0.65 eV"}}, "failed": {"barrier for electrons": "an error in a change of 1.63 eV, against a bar of 0.50 and 1.60 for predicting no change"}}, "known_limit": "Against 12 measured cases on GaN and SiC, ten of this method's conduction edges were within about 0.8 eV, as often high as low. MgO's was about 3 eV too low, and that of an oxide of Al and Ti 1.5 eV too high. So a change in the barrier for electrons between insulators was no better than predicting none. Where our DFT code holds a lanthanide's 4f shell in the core, it uses pslibrary's PAW files with an added f projector. That projector was set by agreement with VASP, so a repeat in VASP isn't wholly independent.", "caveats": ["The learned potential treated Tb as Y. DFT has Tb with its 4f shell in the core, so the edges leave out any 4f levels.", "By our own rule, a cell is partly crystallised if its cations' strongest Bragg peak is over half a perfect crystal's. Glassy ones have 0.15 to 0.4 of it, and some lie between.", "The hybrid's gaps of these glasses can miss those of real films by about 2 eV either way. Silica's is 9.9 eV against a measured 8.9 (Afanas'ev and Stesmans, 2000), and MgO's barriers on GaN are 2.3 eV for holes and 0.1 for electrons, against a measured 1.2 and 2.8 (Supardan and colleagues, 2019)."], "quench_ps": 13.8, "partly_crystallised": false, "strongest_bragg_peak_of_the_cations": 0.393, "barriers_ev": {"electrons": 1.424, "holes": 0.961}, "r2scan_gap_at_one_k_point_ev": 2.216, "largest_force_left_ev_angstrom": 0.083, "structure_from_learned_potential": {"lattice_angstrom": [[9.567, 5.524, 0.0], [-9.567, 5.524, 0.0], [0.0, 0.0, 47.588]], "sites_fractional": [["Ga", 0.0047, 0.5091, 0.5905], ["Ga", 0.1714, 0.8393, 0.5897], ["Ga", 0.9881, 0.9988, 0.5904], ["Ga", 0.1651, 0.3339, 0.5911], ["Ga", 0.3357, 0.6761, 0.5892], ["Ga", 0.3241, 0.1644, 0.5912], ["Ga", 0.4965, 0.499, 0.5806], ["Ga", 0.6616, 0.8344, 0.59], ["Ga", 0.5048, 0.0124, 0.5893], ["Ga", 0.6733, 0.3397, 0.5899], ["Ga", 0.8284, 0.6674, 0.5908], ["Ga", 0.8337, 0.173, 0.59], ["N", 0.1683, 0.6714, 0.5754], ["N", 0.3345, 0.0066, 0.5758], ["N", 0.1605, 0.1661, 0.5766], ["N", 0.3306, 0.503, 0.5761], ["N", 0.5008, 0.8414, 0.5758], ["N", 0.4978, 0.3314, 0.5768], ["N", 0.664, 0.6685, 0.5756], ["N", 0.8254, 0.0015, 0.5757], ["N", 0.6705, 0.1749, 0.5752], ["N", 0.8367, 0.5067, 0.5762], ["N", 0.9979, 0.8351, 0.5775], ["N", 0.0024, 0.3396, 0.577], ["Ga", 0.1663, 0.6671, 0.535], ["Ga", 0.3334, 0.0005, 0.5352], ["Ga", 0.1657, 0.1662, 0.5356], ["Ga", 0.3301, 0.5001, 0.5342], ["Ga", 0.5004, 0.8348, 0.5351], ["Ga", 0.4997, 0.3299, 0.5345], ["Ga", 0.6691, 0.6694, 0.534], ["Ga", 0.8326, 0.0007, 0.5351], ["Ga", 0.6675, 0.1672, 0.5349], ["Ga", 0.8343, 0.501, 0.5354], ["Ga", 0.0002, 0.8339, 0.5359], ["Ga", 0.9999, 0.3341, 0.5357], ["N", 0.0, 0.5, 0.5216], ["N", 0.1667, 0.8333, 0.5216], ["N", 0.0, 0.0, 0.5216], ["N", 0.1667, 0.3333, 0.5216], ["N", 0.3333, 0.6667, 0.5216], ["N", 0.3333, 0.1667, 0.5216], ["N", 0.5, 0.5, 0.5216], ["N", 0.6667, 0.8333, 0.5216], ["N", 0.5, 0.0, 0.5216], ["N", 0.6667, 0.3333, 0.5216], ["N", 0.8333, 0.6667, 0.5216], ["N", 0.8333, 0.1667, 0.5216], ["Ga", 0.0, 0.5, 0.4804], ["Ga", 0.1667, 0.8333, 0.4804], ["Ga", 0.0, 0.0, 0.4804], ["Ga", 0.1667, 0.3333, 0.4804], ["Ga", 0.3333, 0.6667, 0.4804], ["Ga", 0.3333, 0.1667, 0.4804], ["Ga", 0.5, 0.5, 0.4804], ["Ga", 0.6667, 0.8333, 0.4804], ["Ga", 0.5, 0.0, 0.4804], ["Ga", 0.6667, 0.3333, 0.4804], ["Ga", 0.8333, 0.6667, 0.4804], ["Ga", 0.8333, 0.1667, 0.4804], ["N", 0.1667, 0.6667, 0.467], ["N", 0.3333, 1.0, 0.467], ["N", 0.1667, 0.1667, 0.467], ["N", 0.3333, 0.5, 0.467], ["N", 0.5, 0.8333, 0.467], ["N", 0.5, 0.3333, 0.467], ["N", 0.6667, 0.6667, 0.467], ["N", 0.8333, 1.0, 0.467], ["N", 0.6667, 0.1667, 0.467], ["N", 0.8333, 0.5, 0.467], ["N", 0.0, 0.8333, 0.467], ["N", 1.0, 0.3333, 0.467], ["Ga", 0.1667, 0.6667, 0.4259], ["Ga", 0.3333, 1.0, 0.4259], ["Ga", 0.1667, 0.1667, 0.4259], ["Ga", 0.3333, 0.5, 0.4259], ["Ga", 0.5, 0.8333, 0.4259], ["Ga", 0.5, 0.3333, 0.4259], ["Ga", 0.6667, 0.6667, 0.4259], ["Ga", 0.8333, 1.0, 0.4259], ["Ga", 0.6667, 0.1667, 0.4259], ["Ga", 0.8333, 0.5, 0.4259], ["Ga", 0.0, 0.8333, 0.4259], ["Ga", 1.0, 0.3333, 0.4259], ["N", 0.0, 0.5, 0.4124], ["N", 0.1667, 0.8333, 0.4124], ["N", 0.0, 0.0, 0.4124], ["N", 0.1667, 0.3333, 0.4124], ["N", 0.3333, 0.6667, 0.4124], ["N", 0.3333, 0.1667, 0.4124], ["N", 0.5, 0.5, 0.4124], ["N", 0.6667, 0.8333, 0.4124], ["N", 0.5, 0.0, 0.4124], ["N", 0.6667, 0.3333, 0.4124], ["N", 0.8333, 0.6667, 0.4124], ["N", 0.8333, 0.1667, 0.4124], ["Ga", 0.0, 0.5, 0.3713], ["Ga", 0.1667, 0.8333, 0.3713], ["Ga", 0.0, 0.0, 0.3713], ["Ga", 0.1667, 0.3333, 0.3713], ["Ga", 0.3333, 0.6667, 0.3713], ["Ga", 0.3333, 0.1667, 0.3713], ["Ga", 0.5, 0.5, 0.3713], ["Ga", 0.6667, 0.8333, 0.3713], ["Ga", 0.5, 0.0, 0.3713], ["Ga", 0.6667, 0.3333, 0.3713], ["Ga", 0.8333, 0.6667, 0.3713], ["Ga", 0.8333, 0.1667, 0.3713], ["N", 0.1667, 0.6667, 0.3578], ["N", 0.3333, 1.0, 0.3578], ["N", 0.1667, 0.1667, 0.3578], ["N", 0.3333, 0.5, 0.3578], ["N", 0.5, 0.8333, 0.3578], ["N", 0.5, 0.3333, 0.3578], ["N", 0.6667, 0.6667, 0.3578], ["N", 0.8333, 1.0, 0.3578], ["N", 0.6667, 0.1667, 0.3578], ["N", 0.8333, 0.5, 0.3578], ["N", 0.0, 0.8333, 0.3578], ["N", 1.0, 0.3333, 0.3578], ["H", 0.3333, 1.0, 0.3364], ["H", 0.1667, 0.1667, 0.3364], ["H", 0.3333, 0.5, 0.3364], ["H", 0.5, 0.8333, 0.3364], ["H", 0.6667, 0.6667, 0.3364], ["H", 0.6667, 0.1667, 0.3364], ["H", 0.8333, 0.5, 0.3364], ["H", 0.0, 0.8333, 0.3364], ["H", 1.0, 0.3333, 0.3364], ["Ga", 0.9989, 0.4969, 0.0073], ["Ga", 0.1759, 0.8323, 0.997], ["Ga", 0.0033, 0.0012, 0.9984], ["Ga", 0.1654, 0.3293, 0.9997], ["Ga", 0.3315, 0.6577, 0.9998], ["Ga", 0.3375, 0.167, 0.9988], ["Ga", 0.4985, 0.4954, 0.9987], ["Ga", 0.666, 0.8306, 0.0071], ["Ga", 0.5032, 0.0001, 0.0], ["Ga", 0.6684, 0.331, 0.0016], ["Ga", 0.8382, 0.6677, 0.9982], ["Ga", 0.8297, 0.1648, 0.0005], ["N", 0.168, 0.6649, 0.0132], ["N", 0.3361, 0.9979, 0.0132], ["N", 0.168, 0.1653, 0.0135], ["N", 0.3334, 0.4948, 0.0137], ["N", 0.4969, 0.828, 0.0138], ["N", 0.502, 0.3335, 0.0137], ["N", 0.6669, 0.6632, 0.0132], ["N", 0.8346, 0.9983, 0.0134], ["N", 0.6664, 0.1642, 0.015], ["N", 0.8347, 0.5009, 0.0147], ["N", 0.0069, 0.8343, 0.0116], ["N", 0.9986, 0.3297, 0.0144], ["Ga", 0.1684, 0.6689, 0.055], ["Ga", 0.3334, 0.0002, 0.0539], ["Ga", 0.1675, 0.1664, 0.0541], ["Ga", 0.3336, 0.4989, 0.0544], ["Ga", 0.4983, 0.8331, 0.0552], ["Ga", 0.4993, 0.3329, 0.0544], ["Ga", 0.6664, 0.664, 0.0549], ["Ga", 0.8356, 0.0013, 0.0551], ["Ga", 0.6663, 0.1662, 0.0551], ["Ga", 0.832, 0.5002, 0.0555], ["Ga", 0.0017, 0.8339, 0.0532], ["Ga", 0.0003, 0.3316, 0.0555], ["N", 0.0, 0.5, 0.068], ["N", 0.1667, 0.8333, 0.068], ["N", 0.0, 0.0, 0.068], ["N", 0.1667, 0.3333, 0.068], ["N", 0.3333, 0.6667, 0.068], ["N", 0.3333, 0.1667, 0.068], ["N", 0.5, 0.5, 0.068], ["N", 0.6667, 0.8333, 0.068], ["N", 0.5, 0.0, 0.068], ["N", 0.6667, 0.3333, 0.068], ["N", 0.8333, 0.6667, 0.068], ["N", 0.8333, 0.1667, 0.068], ["Ga", 0.0, 0.5, 0.1092], ["Ga", 0.1667, 0.8333, 0.1092], ["Ga", 0.0, 0.0, 0.1092], ["Ga", 0.1667, 0.3333, 0.1092], ["Ga", 0.3333, 0.6667, 0.1092], ["Ga", 0.3333, 0.1667, 0.1092], ["Ga", 0.5, 0.5, 0.1092], ["Ga", 0.6667, 0.8333, 0.1092], ["Ga", 0.5, 0.0, 0.1092], ["Ga", 0.6667, 0.3333, 0.1092], ["Ga", 0.8333, 0.6667, 0.1092], ["Ga", 0.8333, 0.1667, 0.1092], ["N", 0.1667, 0.6667, 0.1226], ["N", 0.3333, 1.0, 0.1226], ["N", 0.1667, 0.1667, 0.1226], ["N", 0.3333, 0.5, 0.1226], ["N", 0.5, 0.8333, 0.1226], ["N", 0.5, 0.3333, 0.1226], ["N", 0.6667, 0.6667, 0.1226], ["N", 0.8333, 1.0, 0.1226], ["N", 0.6667, 0.1667, 0.1226], ["N", 0.8333, 0.5, 0.1226], ["N", 0.0, 0.8333, 0.1226], ["N", 1.0, 0.3333, 0.1226], ["Ga", 0.1667, 0.6667, 0.1637], ["Ga", 0.3333, 1.0, 0.1637], ["Ga", 0.1667, 0.1667, 0.1637], ["Ga", 0.3333, 0.5, 0.1637], ["Ga", 0.5, 0.8333, 0.1637], ["Ga", 0.5, 0.3333, 0.1637], ["Ga", 0.6667, 0.6667, 0.1637], ["Ga", 0.8333, 1.0, 0.1637], ["Ga", 0.6667, 0.1667, 0.1637], ["Ga", 0.8333, 0.5, 0.1637], ["Ga", 0.0, 0.8333, 0.1637], ["Ga", 1.0, 0.3333, 0.1637], ["N", 0.0, 0.5, 0.1772], ["N", 0.1667, 0.8333, 0.1772], ["N", 0.0, 0.0, 0.1772], ["N", 0.1667, 0.3333, 0.1772], ["N", 0.3333, 0.6667, 0.1772], ["N", 0.3333, 0.1667, 0.1772], ["N", 0.5, 0.5, 0.1772], ["N", 0.6667, 0.8333, 0.1772], ["N", 0.5, 0.0, 0.1772], ["N", 0.6667, 0.3333, 0.1772], ["N", 0.8333, 0.6667, 0.1772], ["N", 0.8333, 0.1667, 0.1772], ["Ga", 0.0, 0.5, 0.2183], ["Ga", 0.1667, 0.8333, 0.2183], ["Ga", 0.0, 0.0, 0.2183], ["Ga", 0.1667, 0.3333, 0.2183], ["Ga", 0.3333, 0.6667, 0.2183], ["Ga", 0.3333, 0.1667, 0.2183], ["Ga", 0.5, 0.5, 0.2183], ["Ga", 0.6667, 0.8333, 0.2183], ["Ga", 0.5, 0.0, 0.2183], ["Ga", 0.6667, 0.3333, 0.2183], ["Ga", 0.8333, 0.6667, 0.2183], ["Ga", 0.8333, 0.1667, 0.2183], ["N", 0.1667, 0.6667, 0.2318], ["N", 0.3333, 1.0, 0.2318], ["N", 0.1667, 0.1667, 0.2318], ["N", 0.3333, 0.5, 0.2318], ["N", 0.5, 0.8333, 0.2318], ["N", 0.5, 0.3333, 0.2318], ["N", 0.6667, 0.6667, 0.2318], ["N", 0.8333, 1.0, 0.2318], ["N", 0.6667, 0.1667, 0.2318], ["N", 0.8333, 0.5, 0.2318], ["N", 0.0, 0.8333, 0.2318], ["N", 1.0, 0.3333, 0.2318], ["H", 0.3333, 1.0, 0.2532], ["H", 0.1667, 0.1667, 0.2532], ["H", 0.3333, 0.5, 0.2532], ["H", 0.5, 0.8333, 0.2532], ["H", 0.6667, 0.6667, 0.2532], ["H", 0.6667, 0.1667, 0.2532], ["H", 0.8333, 0.5, 0.2532], ["H", 0.0, 0.8333, 0.2532], ["H", 1.0, 0.3333, 0.2532], ["O", 0.3682, 0.0664, 0.7393], ["Tb", 0.7244, 0.4715, 0.8694], ["Lu", 0.3727, 0.8685, 0.651], ["O", 0.6466, 0.8701, 0.8556], ["Tb", 0.3435, 0.8947, 0.7707], ["O", 0.7119, 0.3872, 0.7932], ["O", 0.4912, 0.4876, 0.9596], ["O", 0.2011, 0.1916, 0.6953], ["O", 0.8985, 0.056, 0.6846], ["O", 0.0433, 0.4458, 0.7363], ["O", 0.5389, 0.0107, 0.9054], ["O", 0.1994, 0.3121, 0.7447], ["O", 0.5216, 0.383, 0.736], ["O", 0.0384, 0.4039, 0.7954], ["O", 0.3101, 0.1679, 0.6299], ["O", 0.3979, 0.577, 0.6784], ["Tb", 0.4473, 0.1244, 0.8805], ["O", 0.3651, 0.1023, 0.7954], ["Lu", 0.6652, 0.4846, 0.9398], ["O", 0.5234, 0.4084, 0.6735], ["Tb", 0.4727, 0.881, 0.8338], ["O", 0.563, 0.9181, 0.6813], ["O", 0.5521, 0.0005, 0.7956], ["Tb", 0.1749, 0.9979, 0.9402], ["Lu", 0.9963, 0.7195, 0.6494], ["Tb", 0.239, 0.5215, 0.7626], ["O", 0.2255, 0.0592, 0.8967], ["Lu", 0.0555, 0.633, 0.7176], ["Lu", 0.0663, 0.0882, 0.8755], ["O", 0.4217, 0.589, 0.737], ["O", 0.7879, 0.1767, 0.7421], ["Lu", 0.7789, 0.824, 0.8273], ["O", 0.6135, 0.1167, 0.8511], ["O", 0.7698, 0.7361, 0.7864], ["Tb", 0.6424, 0.5169, 0.7719], ["O", 0.9458, 0.5003, 0.8584], ["Lu", 0.4127, 0.7376, 0.7102], ["O", 0.2045, 0.2035, 0.8395], ["Tb", 0.5996, 0.6211, 0.6538], ["O", 0.9493, 0.0047, 0.6276], ["Lu", 0.7025, 0.4731, 0.703], ["O", 0.858, 0.2451, 0.9074], ["O", 0.6846, 0.3337, 0.9639], ["Tb", 0.5649, 0.1995, 0.8144], ["Lu", 0.0038, 0.2311, 0.7168], ["O", 0.3995, 0.0419, 0.68], ["Tb", 0.3756, 0.4102, 0.708], ["O", 0.5156, 0.0426, 0.6274], ["Lu", 0.5021, 0.2211, 0.6515], ["O", 0.6838, 0.351, 0.6281], ["O", 0.8239, 0.6495, 0.9613], ["Tb", 0.661, 0.7466, 0.8918], ["O", 0.9072, 0.5627, 0.6824], ["O", 0.8279, 0.1681, 0.9627], ["O", 0.2142, 0.4885, 0.8477], ["O", 0.2135, 0.8384, 0.9583], ["Lu", 0.32, 0.2193, 0.7655], ["O", 0.0303, 0.357, 0.6812], ["O", 0.7318, 0.6051, 0.9024], ["O", 0.8284, 0.5312, 0.7419], ["Tb", 0.7134, 0.9772, 0.7646], ["Lu", 0.1866, 0.9904, 0.8225], ["O", 0.5129, 0.3083, 0.85], ["Lu", 0.7489, 0.0782, 0.8766], ["O", 0.1133, 0.0772, 0.7855], ["O", 0.3267, 0.9474, 0.8477], ["O", 0.0179, 0.5308, 0.6297], ["O", 0.8038, 0.6613, 0.6292], ["Lu", 0.9801, 0.1751, 0.9359], ["O", 0.4249, 0.4082, 0.7935], ["Tb", 0.1147, 0.5861, 0.8241], ["O", 0.0494, 0.9061, 0.6731], ["Lu", 0.0385, 0.3811, 0.8775], ["O", 0.8818, 0.9641, 0.7417], ["O", 0.6222, 0.3139, 0.9055], ["O", 0.0099, 0.0208, 0.96], ["O", 0.6448, 0.8096, 0.6285], ["Tb", 0.395, 0.419, 0.8379], ["Lu", 0.6745, 0.1819, 0.9358], ["Tb", 0.5653, 0.0828, 0.7117], ["O", 0.9816, 0.9233, 0.8442], ["O", 0.8287, 0.185, 0.6288], ["Lu", 0.8884, 0.8736, 0.7026], ["O", 0.3386, 0.1608, 0.961], ["Lu", 0.7528, 0.9988, 0.651], ["O", 0.0433, 0.8315, 0.7286], ["Tb", 0.8653, 0.3759, 0.7642], ["O", 0.862, 0.985, 0.9003], ["O", 0.4589, 0.6775, 0.9117], ["Tb", 0.4008, 0.8288, 0.935], ["Tb", 0.201, 0.518, 0.6547], ["O", 0.1506, 0.3118, 0.9052], ["O", 0.7148, 0.6803, 0.6922], ["O", 0.951, 0.1918, 0.8553], ["Tb", 0.0296, 0.1943, 0.8117], ["O", 0.3268, 0.6433, 0.9617], ["O", 0.5213, 0.9079, 0.7403], ["Tb", 0.8556, 0.3594, 0.6559], ["O", 0.1483, 0.3361, 0.9619], ["O", 0.3439, 0.6873, 0.6272], ["Lu", 0.979, 0.87, 0.7686], ["O", 0.2246, 0.712, 0.6842], ["Tb", 0.2222, 0.0063, 0.7037], ["Lu", 0.323, 0.4801, 0.9364], ["O", 0.1884, 0.8404, 0.6279], ["O", 0.3201, 0.7132, 0.8031], ["O", 0.6337, 0.6126, 0.85], ["O", 0.2473, 0.71, 0.7424], ["O", 0.533, 0.9925, 0.9625], ["O", 0.1791, 0.339, 0.6297], ["Lu", 0.1204, 0.1421, 0.6516], ["O", 0.8274, 0.0146, 0.8043], ["O", 0.1151, 0.8142, 0.7944], ["O", 0.6789, 0.2755, 0.6869]]}, "structure_after_r2scan": {"lattice_angstrom": [[9.567, 5.524, 0.0], [-9.567, 5.524, 0.0], [0.0, 0.0, 47.588]], "sites_fractional": [["Ga", 0.0037, 0.506, 0.5904], ["Ga", 0.1701, 0.8371, 0.5896], ["Ga", 0.9889, 0.9979, 0.5905], ["Ga", 0.1646, 0.3326, 0.5902], ["Ga", 0.3347, 0.6742, 0.5891], ["Ga", 0.3231, 0.1631, 0.5915], ["Ga", 0.496, 0.4981, 0.5808], ["Ga", 0.6608, 0.8319, 0.5897], ["Ga", 0.503, 0.0102, 0.589], ["Ga", 0.6726, 0.3373, 0.59], ["Ga", 0.8287, 0.6657, 0.5907], ["Ga", 0.8314, 0.1687, 0.5898], ["N", 0.1672, 0.6694, 0.5753], ["N", 0.3327, 0.0052, 0.5758], ["N", 0.1604, 0.1648, 0.5764], ["N", 0.3304, 0.5022, 0.5757], ["N", 0.5001, 0.8397, 0.5757], ["N", 0.4972, 0.3301, 0.5769], ["N", 0.6642, 0.6667, 0.5754], ["N", 0.8253, 0.9991, 0.5756], ["N", 0.6693, 0.1726, 0.575], ["N", 0.8359, 0.5045, 0.5762], ["N", 0.9974, 0.8338, 0.5774], ["N", 0.0001, 0.3364, 0.5768], ["Ga", 0.1661, 0.6669, 0.5351], ["Ga", 0.3332, 0.0004, 0.5353], ["Ga", 0.1656, 0.1658, 0.5357], ["Ga", 0.3302, 0.5002, 0.5342], ["Ga", 0.5004, 0.8349, 0.5352], ["Ga", 0.4996, 0.3295, 0.5348], ["Ga", 0.6691, 0.6692, 0.5341], ["Ga", 0.8326, 0.0005, 0.5352], ["Ga", 0.6673, 0.167, 0.5349], ["Ga", 0.8343, 0.5008, 0.5355], ["Ga", 0.0001, 0.8338, 0.536], ["Ga", 0.9995, 0.3338, 0.5357], ["N", 0.0, 0.5, 0.5216], ["N", 0.1667, 0.8333, 0.5216], ["N", 0.0, 0.0, 0.5216], ["N", 0.1667, 0.3333, 0.5216], ["N", 0.3333, 0.6667, 0.5216], ["N", 0.3333, 0.1667, 0.5216], ["N", 0.5, 0.5, 0.5216], ["N", 0.6667, 0.8333, 0.5216], ["N", 0.5, 0.0, 0.5216], ["N", 0.6667, 0.3333, 0.5216], ["N", 0.8333, 0.6667, 0.5216], ["N", 0.8333, 0.1667, 0.5216], ["Ga", 0.0, 0.5, 0.4804], ["Ga", 0.1667, 0.8333, 0.4804], ["Ga", 0.0, 0.0, 0.4804], ["Ga", 0.1667, 0.3333, 0.4804], ["Ga", 0.3333, 0.6667, 0.4804], ["Ga", 0.3333, 0.1667, 0.4804], ["Ga", 0.5, 0.5, 0.4804], ["Ga", 0.6667, 0.8333, 0.4804], ["Ga", 0.5, 0.0, 0.4804], ["Ga", 0.6667, 0.3333, 0.4804], ["Ga", 0.8333, 0.6667, 0.4804], ["Ga", 0.8333, 0.1667, 0.4804], ["N", 0.1667, 0.6667, 0.467], ["N", 0.3333, 1.0, 0.467], ["N", 0.1667, 0.1667, 0.467], ["N", 0.3333, 0.5, 0.467], ["N", 0.5, 0.8333, 0.467], ["N", 0.5, 0.3333, 0.467], ["N", 0.6667, 0.6667, 0.467], ["N", 0.8333, 1.0, 0.467], ["N", 0.6667, 0.1667, 0.467], ["N", 0.8333, 0.5, 0.467], ["N", 0.0, 0.8333, 0.467], ["N", 1.0, 0.3333, 0.467], ["Ga", 0.1667, 0.6667, 0.4259], ["Ga", 0.3333, 1.0, 0.4259], ["Ga", 0.1667, 0.1667, 0.4259], ["Ga", 0.3333, 0.5, 0.4259], ["Ga", 0.5, 0.8333, 0.4259], ["Ga", 0.5, 0.3333, 0.4259], ["Ga", 0.6667, 0.6667, 0.4259], ["Ga", 0.8333, 1.0, 0.4259], ["Ga", 0.6667, 0.1667, 0.4259], ["Ga", 0.8333, 0.5, 0.4259], ["Ga", 0.0, 0.8333, 0.4259], ["Ga", 1.0, 0.3333, 0.4259], ["N", 0.0, 0.5, 0.4124], ["N", 0.1667, 0.8333, 0.4124], ["N", 0.0, 0.0, 0.4124], ["N", 0.1667, 0.3333, 0.4124], ["N", 0.3333, 0.6667, 0.4124], ["N", 0.3333, 0.1667, 0.4124], ["N", 0.5, 0.5, 0.4124], ["N", 0.6667, 0.8333, 0.4124], ["N", 0.5, 0.0, 0.4124], ["N", 0.6667, 0.3333, 0.4124], ["N", 0.8333, 0.6667, 0.4124], ["N", 0.8333, 0.1667, 0.4124], ["Ga", 0.0, 0.5, 0.3713], ["Ga", 0.1667, 0.8333, 0.3713], ["Ga", 0.0, 0.0, 0.3713], ["Ga", 0.1667, 0.3333, 0.3713], ["Ga", 0.3333, 0.6667, 0.3713], ["Ga", 0.3333, 0.1667, 0.3713], ["Ga", 0.5, 0.5, 0.3713], ["Ga", 0.6667, 0.8333, 0.3713], ["Ga", 0.5, 0.0, 0.3713], ["Ga", 0.6667, 0.3333, 0.3713], ["Ga", 0.8333, 0.6667, 0.3713], ["Ga", 0.8333, 0.1667, 0.3713], ["N", 0.1667, 0.6667, 0.3578], ["N", 0.3333, 1.0, 0.3578], ["N", 0.1667, 0.1667, 0.3578], ["N", 0.3333, 0.5, 0.3578], ["N", 0.5, 0.8333, 0.3578], ["N", 0.5, 0.3333, 0.3578], ["N", 0.6667, 0.6667, 0.3578], ["N", 0.8333, 1.0, 0.3578], ["N", 0.6667, 0.1667, 0.3578], ["N", 0.8333, 0.5, 0.3578], ["N", 0.0, 0.8333, 0.3578], ["N", 1.0, 0.3333, 0.3578], ["H", 0.3333, 1.0, 0.3364], ["H", 0.1667, 0.1667, 0.3364], ["H", 0.3333, 0.5, 0.3364], ["H", 0.5, 0.8333, 0.3364], ["H", 0.6667, 0.6667, 0.3364], ["H", 0.6667, 0.1667, 0.3364], ["H", 0.8333, 0.5, 0.3364], ["H", 0.0, 0.8333, 0.3364], ["H", 1.0, 0.3333, 0.3364], ["Ga", 0.9994, 0.4969, 0.0068], ["Ga", 0.1779, 0.8318, 0.997], ["Ga", 0.0043, 0.0015, 0.9985], ["Ga", 0.1673, 0.3302, 0.9996], ["Ga", 0.3332, 0.6577, 0.9996], ["Ga", 0.3365, 0.1653, 0.9982], ["Ga", 0.5002, 0.4948, 0.9987], ["Ga", 0.6671, 0.8311, 0.0068], ["Ga", 0.5049, 0.0002, 0.9998], ["Ga", 0.6692, 0.3302, 0.0015], ["Ga", 0.8402, 0.6679, 0.9982], ["Ga", 0.8318, 0.1649, 0.0003], ["N", 0.1693, 0.6642, 0.0131], ["N", 0.3376, 0.9979, 0.0131], ["N", 0.169, 0.1658, 0.0134], ["N", 0.3357, 0.4952, 0.0136], ["N", 0.498, 0.8281, 0.0138], ["N", 0.502, 0.3318, 0.0134], ["N", 0.6684, 0.6637, 0.013], ["N", 0.8359, 0.9983, 0.0135], ["N", 0.6683, 0.164, 0.0149], ["N", 0.8352, 0.5005, 0.0147], ["N", 0.0089, 0.8348, 0.0116], ["N", 0.0004, 0.3304, 0.0143], ["Ga", 0.1685, 0.6688, 0.0548], ["Ga", 0.3337, 0.0003, 0.0537], ["Ga", 0.1677, 0.1666, 0.0539], ["Ga", 0.3337, 0.4989, 0.0542], ["Ga", 0.4983, 0.8332, 0.0551], ["Ga", 0.499, 0.3324, 0.0541], ["Ga", 0.6665, 0.664, 0.0546], ["Ga", 0.8357, 0.0014, 0.055], ["Ga", 0.6664, 0.1661, 0.0549], ["Ga", 0.8321, 0.5002, 0.0554], ["Ga", 0.0021, 0.834, 0.0531], ["Ga", 0.0005, 0.3317, 0.0553], ["N", 0.0, 0.5, 0.068], ["N", 0.1667, 0.8333, 0.068], ["N", 0.0, 0.0, 0.068], ["N", 0.1667, 0.3333, 0.068], ["N", 0.3333, 0.6667, 0.068], ["N", 0.3333, 0.1667, 0.068], ["N", 0.5, 0.5, 0.068], ["N", 0.6667, 0.8333, 0.068], ["N", 0.5, 0.0, 0.068], ["N", 0.6667, 0.3333, 0.068], ["N", 0.8333, 0.6667, 0.068], ["N", 0.8333, 0.1667, 0.068], ["Ga", 0.0, 0.5, 0.1092], ["Ga", 0.1667, 0.8333, 0.1092], ["Ga", 0.0, 0.0, 0.1092], ["Ga", 0.1667, 0.3333, 0.1092], ["Ga", 0.3333, 0.6667, 0.1092], ["Ga", 0.3333, 0.1667, 0.1092], ["Ga", 0.5, 0.5, 0.1092], ["Ga", 0.6667, 0.8333, 0.1092], ["Ga", 0.5, 0.0, 0.1092], ["Ga", 0.6667, 0.3333, 0.1092], ["Ga", 0.8333, 0.6667, 0.1092], ["Ga", 0.8333, 0.1667, 0.1092], ["N", 0.1667, 0.6667, 0.1226], ["N", 0.3333, 1.0, 0.1226], ["N", 0.1667, 0.1667, 0.1226], ["N", 0.3333, 0.5, 0.1226], ["N", 0.5, 0.8333, 0.1226], ["N", 0.5, 0.3333, 0.1226], ["N", 0.6667, 0.6667, 0.1226], ["N", 0.8333, 1.0, 0.1226], ["N", 0.6667, 0.1667, 0.1226], ["N", 0.8333, 0.5, 0.1226], ["N", 0.0, 0.8333, 0.1226], ["N", 1.0, 0.3333, 0.1226], ["Ga", 0.1667, 0.6667, 0.1637], ["Ga", 0.3333, 1.0, 0.1637], ["Ga", 0.1667, 0.1667, 0.1637], ["Ga", 0.3333, 0.5, 0.1637], ["Ga", 0.5, 0.8333, 0.1637], ["Ga", 0.5, 0.3333, 0.1637], ["Ga", 0.6667, 0.6667, 0.1637], ["Ga", 0.8333, 1.0, 0.1637], ["Ga", 0.6667, 0.1667, 0.1637], ["Ga", 0.8333, 0.5, 0.1637], ["Ga", 0.0, 0.8333, 0.1637], ["Ga", 1.0, 0.3333, 0.1637], ["N", 0.0, 0.5, 0.1772], ["N", 0.1667, 0.8333, 0.1772], ["N", 0.0, 0.0, 0.1772], ["N", 0.1667, 0.3333, 0.1772], ["N", 0.3333, 0.6667, 0.1772], ["N", 0.3333, 0.1667, 0.1772], ["N", 0.5, 0.5, 0.1772], ["N", 0.6667, 0.8333, 0.1772], ["N", 0.5, 0.0, 0.1772], ["N", 0.6667, 0.3333, 0.1772], ["N", 0.8333, 0.6667, 0.1772], ["N", 0.8333, 0.1667, 0.1772], ["Ga", 0.0, 0.5, 0.2183], ["Ga", 0.1667, 0.8333, 0.2183], ["Ga", 0.0, 0.0, 0.2183], ["Ga", 0.1667, 0.3333, 0.2183], ["Ga", 0.3333, 0.6667, 0.2183], ["Ga", 0.3333, 0.1667, 0.2183], ["Ga", 0.5, 0.5, 0.2183], ["Ga", 0.6667, 0.8333, 0.2183], ["Ga", 0.5, 0.0, 0.2183], ["Ga", 0.6667, 0.3333, 0.2183], ["Ga", 0.8333, 0.6667, 0.2183], ["Ga", 0.8333, 0.1667, 0.2183], ["N", 0.1667, 0.6667, 0.2318], ["N", 0.3333, 1.0, 0.2318], ["N", 0.1667, 0.1667, 0.2318], ["N", 0.3333, 0.5, 0.2318], ["N", 0.5, 0.8333, 0.2318], ["N", 0.5, 0.3333, 0.2318], ["N", 0.6667, 0.6667, 0.2318], ["N", 0.8333, 1.0, 0.2318], ["N", 0.6667, 0.1667, 0.2318], ["N", 0.8333, 0.5, 0.2318], ["N", 0.0, 0.8333, 0.2318], ["N", 1.0, 0.3333, 0.2318], ["H", 0.3333, 1.0, 0.2532], ["H", 0.1667, 0.1667, 0.2532], ["H", 0.3333, 0.5, 0.2532], ["H", 0.5, 0.8333, 0.2532], ["H", 0.6667, 0.6667, 0.2532], ["H", 0.6667, 0.1667, 0.2532], ["H", 0.8333, 0.5, 0.2532], ["H", 0.0, 0.8333, 0.2532], ["H", 1.0, 0.3333, 0.2532], ["O", 0.3768, 0.0644, 0.7393], ["Tb", 0.7382, 0.4721, 0.8697], ["Lu", 0.3713, 0.8642, 0.6511], ["O", 0.6629, 0.8704, 0.8556], ["Tb", 0.3552, 0.8913, 0.7713], ["O", 0.7295, 0.3857, 0.7937], ["O", 0.4973, 0.486, 0.9595], ["O", 0.2007, 0.1887, 0.696], ["O", 0.8991, 0.0431, 0.6846], ["O", 0.0533, 0.438, 0.7351], ["O", 0.5523, 0.0106, 0.9055], ["O", 0.2109, 0.3071, 0.7465], ["O", 0.5331, 0.3804, 0.7364], ["O", 0.0486, 0.4027, 0.7948], ["O", 0.3096, 0.1697, 0.6303], ["O", 0.4012, 0.5715, 0.6784], ["Tb", 0.4579, 0.1227, 0.881], ["O", 0.3766, 0.0943, 0.7959], ["Lu", 0.6723, 0.4839, 0.9397], ["O", 0.5259, 0.4022, 0.6739], ["Tb", 0.4838, 0.8755, 0.8341], ["O", 0.5626, 0.9129, 0.6809], ["O", 0.5649, 0.9961, 0.7959], ["Tb", 0.1657, 0.9839, 0.9396], ["Lu", 0.9964, 0.7113, 0.6498], ["Tb", 0.2472, 0.5196, 0.763], ["O", 0.2341, 0.0541, 0.8968], ["Lu", 0.0602, 0.628, 0.7182], ["Lu", 0.0824, 0.0929, 0.8757], ["O", 0.4306, 0.5878, 0.7368], ["O", 0.7957, 0.1669, 0.7415], ["Lu", 0.7932, 0.8233, 0.8275], ["O", 0.6247, 0.1127, 0.8516], ["O", 0.7829, 0.7382, 0.786], ["Tb", 0.6596, 0.5144, 0.7725], ["O", 0.9579, 0.5016, 0.8586], ["Lu", 0.416, 0.7332, 0.7101], ["O", 0.2199, 0.2025, 0.8399], ["Tb", 0.6012, 0.6142, 0.654], ["O", 0.9534, 0.005, 0.6276], ["Lu", 0.7078, 0.4664, 0.7032], ["O", 0.8696, 0.2469, 0.9072], ["O", 0.6884, 0.3319, 0.964], ["Tb", 0.5784, 0.1976, 0.8149], ["Lu", 0.0129, 0.2178, 0.7174], ["O", 0.3999, 0.0373, 0.6801], ["Tb", 0.3821, 0.4066, 0.709], ["O", 0.5096, 0.0386, 0.6269], ["Lu", 0.5014, 0.2158, 0.6516], ["O", 0.6836, 0.3452, 0.6281], ["O", 0.8323, 0.6498, 0.9612], ["Tb", 0.6761, 0.751, 0.8927], ["O", 0.9129, 0.5533, 0.6825], ["O", 0.836, 0.1691, 0.9626], ["O", 0.2228, 0.4891, 0.8471], ["O", 0.2168, 0.8338, 0.9585], ["Lu", 0.3353, 0.2167, 0.7664], ["O", 0.0341, 0.3327, 0.6793], ["O", 0.7453, 0.6072, 0.9028], ["O", 0.8378, 0.5234, 0.7417], ["Tb", 0.7231, 0.9691, 0.7646], ["Lu", 0.1981, 0.9849, 0.8236], ["O", 0.5262, 0.3069, 0.8506], ["Lu", 0.7631, 0.0789, 0.8765], ["O", 0.1287, 0.0737, 0.7864], ["O", 0.3388, 0.943, 0.8484], ["O", 0.0176, 0.524, 0.6295], ["O", 0.8062, 0.6565, 0.6291], ["Lu", 0.9884, 0.1768, 0.9356], ["O", 0.4443, 0.4018, 0.7944], ["Tb", 0.1214, 0.5882, 0.8231], ["O", 0.0509, 0.8971, 0.6737], ["Lu", 0.0516, 0.3838, 0.877], ["O", 0.9031, 0.9709, 0.7415], ["O", 0.6334, 0.3148, 0.9059], ["O", 0.0078, 0.0177, 0.9602], ["O", 0.6464, 0.8037, 0.628], ["Tb", 0.4108, 0.4195, 0.8384], ["Lu", 0.6842, 0.1825, 0.9356], ["Tb", 0.5686, 0.0779, 0.712], ["O", 0.9945, 0.9239, 0.8449], ["O", 0.8223, 0.1727, 0.6284], ["Lu", 0.8933, 0.8643, 0.7032], ["O", 0.329, 0.1508, 0.9606], ["Lu", 0.7535, 0.9893, 0.6513], ["O", 0.0489, 0.8237, 0.7292], ["Tb", 0.8754, 0.3661, 0.7637], ["O", 0.8795, 0.9896, 0.9009], ["O", 0.4701, 0.6786, 0.912], ["Tb", 0.4061, 0.8299, 0.9347], ["Tb", 0.203, 0.5146, 0.6551], ["O", 0.1637, 0.3131, 0.9049], ["O", 0.7193, 0.6727, 0.6922], ["O", 0.9643, 0.1941, 0.855], ["Tb", 0.0452, 0.1956, 0.8114], ["O", 0.3353, 0.6445, 0.9616], ["O", 0.5278, 0.9023, 0.7405], ["Tb", 0.8576, 0.349, 0.6559], ["O", 0.1552, 0.3392, 0.9618], ["O", 0.3452, 0.6846, 0.627], ["Lu", 0.9929, 0.8701, 0.7693], ["O", 0.2264, 0.7056, 0.6839], ["Tb", 0.224, 0.0044, 0.7042], ["Lu", 0.3304, 0.4804, 0.9362], ["O", 0.1866, 0.8344, 0.6276], ["O", 0.3321, 0.7096, 0.8024], ["O", 0.6487, 0.6124, 0.8501], ["O", 0.253, 0.7061, 0.7422], ["O", 0.5387, 0.9932, 0.9626], ["O", 0.1803, 0.3395, 0.6285], ["Lu", 0.1177, 0.1488, 0.6524], ["O", 0.8433, 0.0136, 0.804], ["O", 0.1224, 0.8059, 0.7959], ["O", 0.6811, 0.27, 0.6866]]}, "definitions": "The barrier for holes is the channel's valence edge less the insulator's, and that for electrons is the insulator's conduction edge less the channel's. By our own rule, the glass's valence edge passes over one filled level for every 20 anions, which in oxides usually puts it 0.2 to 0.7 eV under the highest, and with nitrogen can put it further. Its conduction edge passes over up to as many empty levels that are spread over fewer than ten atoms.", "run_times": ["r²SCAN and HSE06 on the channel's crystal in our DFT code (4 atoms): 11 s on 16 vCPUs (Intel Xeon).", "melt, quench and vibrations of the glass with PET-MAD, 6 runs (100 atoms): 1,041 to 2,554 s each on 4 vCPUs (AMD EPYC).", "r²SCAN relaxation of the glass in our DFT code, 6 runs (100 atoms): 253 to 709 s each on 16 vCPUs (Intel Xeon).", "levels of the glass in our DFT code, once with HSE06 and twice with dielectric-dependent PBE0, 6 runs (100 atoms): 587 to 785 s each on 16 vCPUs (Intel Xeon).", "melt and quench of the insulator on the channel with PET-MAD, 10 runs (282 atoms): 692 to 1,531 s each on 16 vCPUs (AMD EPYC, Intel Xeon).", "r²SCAN relaxation of the stack in our DFT code, 10 runs (372 atoms): 395 to 1,055 s each on 16 vCPUs (Intel Xeon)."]}